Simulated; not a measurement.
{"series": "Wet etching of SiF₃–F, with 3 further water molecules", "what_changes": "the etchant", "about": "These values are gathered from the members' own records, and the series may have further members that aren't given here. A pair of members is compared in the methods that have both. The methods disagree on it if two put it in opposite orders, each by more than any stated margin, and it's otherwise too close to tell if one is within that margin. Signs are counted likewise. A percentage is null where the mean size is within the margin. Agreement between methods doesn't show that they're right.", "quantities": [{"quantity": "the free-energy barrier at 25 °C, in kJ/mol, as the largest rise from the separate reactants, their complex or an intermediate", "methods_and_checks": ["Each cluster is a free molecule, whose name gives the bond that breaks after a dash, or as atoms 1 and 2 of its SMILES, and one step's rate isn't a film's etch rate. The functionals' values are def2-TZVPD single points by PySCF 2.15.1, in SMD water unless another continuum is named, on B3LYP-D4's structures, which a learned potential proposed, and with B3LYP-D4's vibrations. Any CCSD(T) is Psi4 1.11's DLPNO, with MP2's correction to the basis limit and ωB97M-V's solvation. The separate reactants are the cluster alone, and the etchant with its waters, each at 1 mol/L but for water, which is pure. Every method's barrier is along the path whose top is the lowest found by ωB97M-V, though it may start from a minimum beside that path, and every method's highest free energy is on that same path, which needn't be the lowest by the other methods. These calculations missed their check against measurements. ωB97M-V's barriers are 13 kJ/mol (17%) off on average for molecules in water, and order 49 of 53 clearly different pairs rightly, but its differences are about as far off as the measured ones are large. Against films' etch rates it's 27 kJ/mol (30%) off for Si, Ge and their compounds, and 44 (54%) too low for metals' oxides. It orders only 24 of 35 clear pairs of films rightly, and wrongly makes nitride faster than silica in dilute HF, and Ge slower than Si in H₂O₂."], "members": [{"member": "H₃PO₄", "note": "Associative.", "ωB97M-V": 57.0, "PBE0-D3(BJ)": 53.2, "r²SCAN-D4": 55.3, "LC-ωPBE-D3(BJ)": 55.1, "ωB97M-V in C-PCM": 55.7}, {"member": "NH₃", "note": "Associative.", "ωB97M-V": 75.8, "PBE0-D3(BJ)": 77.7, "r²SCAN-D4": 73.8, "LC-ωPBE-D3(BJ)": 76.3, "CCSD(T)": 82.8, "ωB97M-V in C-PCM": 80.4}, {"member": "HO₂⁻, keeping its O–O bond", "note": "Associative.", "ωB97M-V": 65.5, "PBE0-D3(BJ)": 67.8, "r²SCAN-D4": 58.2, "LC-ωPBE-D3(BJ)": 64.6, "CCSD(T)": 76.5, "ωB97M-V in C-PCM": 68.4}], "agreement": {"margin": 4.0, "all methods": {"on_each_member's_sign": {"agree": 3, "disagree": 0}, "on_each_pair's_order": {"agree": 2, "disagree": 0, "too_close_to_tell": 1}}, "PBE0-D3(BJ) against ωB97M-V": {"on_each_member's_sign": {"agree": 3, "disagree": 0}, "on_each_pair's_order": {"agree": 3, "disagree": 0}, "mean_difference": 0.133, "mean_absolute_difference_as_percent_of_the_mean_size": 4.0, "mean_absolute_difference_in_changes_between_members_as_percent_of_their_mean_size": 32.4}, "r²SCAN-D4 against ωB97M-V": {"on_each_member's_sign": {"agree": 3, "disagree": 0}, "on_each_pair's_order": {"agree": 2, "disagree": 0, "too_close_to_tell": 1}, "mean_difference": -3.67, "mean_absolute_difference_as_percent_of_the_mean_size": 5.5, "mean_absolute_difference_in_changes_between_members_as_percent_of_their_mean_size": 29.8}, "LC-ωPBE-D3(BJ) against ωB97M-V": {"on_each_member's_sign": {"agree": 3, "disagree": 0}, "on_each_pair's_order": {"agree": 3, "disagree": 0}, "mean_difference": -0.767, "mean_absolute_difference_as_percent_of_the_mean_size": 1.7, "mean_absolute_difference_in_changes_between_members_as_percent_of_their_mean_size": 12.8}, "ωB97M-V in C-PCM against ωB97M-V": {"on_each_member's_sign": {"agree": 3, "disagree": 0}, "on_each_pair's_order": {"agree": 3, "disagree": 0}, "mean_difference": 2.07, "mean_absolute_difference_as_percent_of_the_mean_size": 4.4, "mean_absolute_difference_in_changes_between_members_as_percent_of_their_mean_size": 31.4}, "CCSD(T) against ωB97M-V": {"on_each_member's_sign": {"agree": 2, "disagree": 0}, "on_each_pair's_order": {"agree": 1, "disagree": 0}, "mean_difference": 9.0, "mean_absolute_difference_as_percent_of_the_mean_size": 12.7, "mean_absolute_difference_in_changes_between_members_as_percent_of_their_mean_size": 38.8}}}, {"quantity": "the path's highest free energy above the separate reactants at 25 °C, in kJ/mol", "methods_and_checks": ["Each cluster is a free molecule, whose name gives the bond that breaks after a dash, or as atoms 1 and 2 of its SMILES, and one step's rate isn't a film's etch rate. The functionals' values are def2-TZVPD single points by PySCF 2.15.1, in SMD water unless another continuum is named, on B3LYP-D4's structures, which a learned potential proposed, and with B3LYP-D4's vibrations. Any CCSD(T) is Psi4 1.11's DLPNO, with MP2's correction to the basis limit and ωB97M-V's solvation. The separate reactants are the cluster alone, and the etchant with its waters, each at 1 mol/L but for water, which is pure. Every method's barrier is along the path whose top is the lowest found by ωB97M-V, though it may start from a minimum beside that path, and every method's highest free energy is on that same path, which needn't be the lowest by the other methods. These calculations missed their check against measurements. ωB97M-V's barriers are 13 kJ/mol (17%) off on average for molecules in water, and order 49 of 53 clearly different pairs rightly, but its differences are about as far off as the measured ones are large. Against films' etch rates it's 27 kJ/mol (30%) off for Si, Ge and their compounds, and 44 (54%) too low for metals' oxides. It orders only 24 of 35 clear pairs of films rightly, and wrongly makes nitride faster than silica in dilute HF, and Ge slower than Si in H₂O₂."], "members": [{"member": "H₃PO₄", "ωB97M-V": 36.9, "PBE0-D3(BJ)": 40.4, "r²SCAN-D4": 33.6, "LC-ωPBE-D3(BJ)": 39.6, "ωB97M-V in C-PCM": 46.0}, {"member": "NH₃", "ωB97M-V": 31.3, "PBE0-D3(BJ)": 32.5, "r²SCAN-D4": 29.1, "LC-ωPBE-D3(BJ)": 32.2, "CCSD(T)": 32.8, "ωB97M-V in C-PCM": 37.6}, {"member": "HO₂⁻, keeping its O–O bond", "ωB97M-V": 32.6, "PBE0-D3(BJ)": 35.4, "r²SCAN-D4": 30.2, "LC-ωPBE-D3(BJ)": 36.0, "CCSD(T)": 34.1, "ωB97M-V in C-PCM": 38.3}], "agreement": {"margin": 4.0, "all methods": {"on_each_member's_sign": {"agree": 3, "disagree": 0}, "on_each_pair's_order": {"agree": 1, "disagree": 0, "too_close_to_tell": 2}}, "PBE0-D3(BJ) against ωB97M-V": {"on_each_member's_sign": {"agree": 3, "disagree": 0}, "on_each_pair's_order": {"agree": 2, "disagree": 0, "too_close_to_tell": 1}, "mean_difference": 2.5, "mean_absolute_difference_as_percent_of_the_mean_size": 7.4, "mean_absolute_difference_in_changes_between_members_as_percent_of_their_mean_size": null}, "r²SCAN-D4 against ωB97M-V": {"on_each_member's_sign": {"agree": 3, "disagree": 0}, "on_each_pair's_order": {"agree": 1, "disagree": 0, "too_close_to_tell": 2}, "mean_difference": -2.63, "mean_absolute_difference_as_percent_of_the_mean_size": 7.8, "mean_absolute_difference_in_changes_between_members_as_percent_of_their_mean_size": null}, "LC-ωPBE-D3(BJ) against ωB97M-V": {"on_each_member's_sign": {"agree": 3, "disagree": 0}, "on_each_pair's_order": {"agree": 1, "disagree": 0, "too_close_to_tell": 2}, "mean_difference": 2.33, "mean_absolute_difference_as_percent_of_the_mean_size": 6.9, "mean_absolute_difference_in_changes_between_members_as_percent_of_their_mean_size": null}, "ωB97M-V in C-PCM against ωB97M-V": {"on_each_member's_sign": {"agree": 3, "disagree": 0}, "on_each_pair's_order": {"agree": 2, "disagree": 0, "too_close_to_tell": 1}, "mean_difference": 7.03, "mean_absolute_difference_as_percent_of_the_mean_size": 20.9, "mean_absolute_difference_in_changes_between_members_as_percent_of_their_mean_size": null}, "CCSD(T) against ωB97M-V": {"on_each_member's_sign": {"agree": 2, "disagree": 0}, "on_each_pair's_order": {"agree": 0, "disagree": 0, "too_close_to_tell": 1}, "mean_difference": 1.5, "mean_absolute_difference_as_percent_of_the_mean_size": 4.7, "mean_absolute_difference_in_changes_between_members_as_percent_of_their_mean_size": null}}}, {"quantity": "the free energy of the whole reaction with the neutral reagent, between separate molecules with no explicit water at 25 °C, in kJ/mol", "methods_and_checks": ["Each cluster is a free molecule, whose name gives the bond that breaks after a dash, or as atoms 1 and 2 of its SMILES, and one step's rate isn't a film's etch rate. The functionals' values are def2-TZVPD single points by PySCF 2.15.1, in SMD water unless another continuum is named, on B3LYP-D4's structures, which a learned potential proposed, and with B3LYP-D4's vibrations. Any CCSD(T) is Psi4 1.11's DLPNO, with MP2's correction to the basis limit and ωB97M-V's solvation. The separate reactants are the cluster alone, and the etchant with its waters, each at 1 mol/L but for water, which is pure.", "Against eight measured equilibria, ωB97M-V's net reactions are 28 kJ/mol (109%) too favourable for the four in which HF replaces a borate's OH, and 6 (47%) off on average for the rest.", "Against the NBS tables (Wagman et al., J. Phys. Chem. Ref. Data 11, Suppl. 2, 1982), ωB97M-V in SMD hydrates a lone HF 14 kJ/mol (43%) too weakly, and a water 4 kJ/mol (16%) too strongly, which by itself makes the side with HF too high."], "members": [{"member": "H₃PO₄", "ωB97M-V": 36.2, "PBE0-D3(BJ)": 34.7, "r²SCAN-D4": 39.6, "LC-ωPBE-D3(BJ)": 32.5, "CCSD(T)": 36.9, "ωB97M-V in C-PCM": 34.5}, {"member": "NH₃", "ωB97M-V": 42.9, "PBE0-D3(BJ)": 40.0, "r²SCAN-D4": 49.4, "LC-ωPBE-D3(BJ)": 36.7, "CCSD(T)": 47.5, "ωB97M-V in C-PCM": 46.8}], "agreement": {"margin": 4.0, "all methods": {"on_each_member's_sign": {"agree": 2, "disagree": 0}, "on_each_pair's_order": {"agree": 1, "disagree": 0}}, "PBE0-D3(BJ) against ωB97M-V": {"on_each_member's_sign": {"agree": 2, "disagree": 0}, "on_each_pair's_order": {"agree": 1, "disagree": 0}, "mean_difference": -2.2, "mean_absolute_difference_as_percent_of_the_mean_size": 5.6, "mean_absolute_difference_in_changes_between_members_as_percent_of_their_mean_size": 20.9}, "r²SCAN-D4 against ωB97M-V": {"on_each_member's_sign": {"agree": 2, "disagree": 0}, "on_each_pair's_order": {"agree": 1, "disagree": 0}, "mean_difference": 4.95, "mean_absolute_difference_as_percent_of_the_mean_size": 12.5, "mean_absolute_difference_in_changes_between_members_as_percent_of_their_mean_size": 46.3}, "LC-ωPBE-D3(BJ) against ωB97M-V": {"on_each_member's_sign": {"agree": 2, "disagree": 0}, "on_each_pair's_order": {"agree": 1, "disagree": 0}, "mean_difference": -4.95, "mean_absolute_difference_as_percent_of_the_mean_size": 12.5, "mean_absolute_difference_in_changes_between_members_as_percent_of_their_mean_size": 37.3}, "CCSD(T) against ωB97M-V": {"on_each_member's_sign": {"agree": 2, "disagree": 0}, "on_each_pair's_order": {"agree": 1, "disagree": 0}, "mean_difference": 2.65, "mean_absolute_difference_as_percent_of_the_mean_size": 6.7, "mean_absolute_difference_in_changes_between_members_as_percent_of_their_mean_size": 58.2}, "ωB97M-V in C-PCM against ωB97M-V": {"on_each_member's_sign": {"agree": 2, "disagree": 0}, "on_each_pair's_order": {"agree": 1, "disagree": 0}, "mean_difference": 1.1, "mean_absolute_difference_as_percent_of_the_mean_size": 7.1, "mean_absolute_difference_in_changes_between_members_as_percent_of_their_mean_size": 83.6}}}]}